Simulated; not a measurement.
{"formula": "CsRb2Np3O12", "space_group": "R-3m", "property": "Mössbauer parameters", "of": {"nucleus": "237Np"}, "method": {"name": "r²SCAN", "program": "dft", "known_error": "In our tests its isomer shifts missed 6 measured ones by 6 mm/s on average, of a range of 92."}, "notes": ["The parameters are for atoms at rest. They are calculated with harder PAW data than usual. Velocities are for the γ ray of 59.54 keV. The coupling is eQVzz, for the ground level's tabulated quadrupole moment Q of +3886 mb (Stone, IAEA, INDC(NDS)-0833, 2021).", "The isomer shift is against NpAl₂, from the density at the nucleus by a straight line that is fitted to the measured shifts of 6 sites. So few sites, of which only one is in a metal, make the known error itself unsure. The one of Np(VI) was missed by 16 mm/s when it was left out of the fit. We haven't compared this nucleus's calculated couplings with measured ones.", "Spin–orbit coupling is left out, which can move the gradients at and beside Np. In our tests it moved some heavy elements' by next to nothing, and Bi's in Bi₂Se₃ by over half.", "The remaining notes are on the crystal's structure and ground state.", "Where empty 5f levels set the gap, that in r²SCAN can be far narrower than a hybrid functional's, and we haven't tested it against measurement.", "With spin–orbit coupling a gap in r²SCAN is usually too narrow, so it needn't be nearer the real one than the gap without."], "structure": {"cell": {"a": 7.967, "c": 18.624}, "sites": [["Cs", "3a", 0, 0, 0], ["Rb", "6c", 0, 0, 0.3891], ["Np", "9d", 0.5, 0, 0.5], ["O", "18h", 0.1287, 0.8713, 0.1446], ["O", "18h", 0.1319, 0.8681, 0.7397]], "relaxed_in": "r²SCAN", "starting_structure": "a calculated one from the Alexandria database"}, "values": {"sites": {"Np": {"isomer_shift_mm_per_s": -79, "quadrupole_coupling_mm_per_s": 224.94, "Vzz_1e21_V_per_m2": 115, "asymmetry": 0.17, "Vzz_axis": "towards a neighbouring O"}}}, "ground_state": {"method": "r²SCAN", "program": "dft", "energy_above_hull_meV_per_atom": 53, "magnetic_order": "none"}, "run_times": {"this_property": ["r²SCAN single point with electric field gradients (18 atoms, 5×5×5 k-mesh, 800 eV cutoff): 4.0 min on 4 vCPUs (Intel Xeon)."]}}